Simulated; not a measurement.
{"formula": "Sr2ZnCoO2S2", "space_group": "P3m1", "property": "Bader charges", "method": {"name": "r²SCAN, with Bader's analysis of the density", "program": "our DFT code", "known_error": "In our tests on over 100 crystals, our DFT code's and VASP's mean charges of an element differed by 0.01 e in the median, and by about 0.3 e at most, in perchlorates, where our DFT code's match a calculation with all the electrons."}, "notes": ["A Bader charge is not an oxidation state: in a salt it's usually smaller, and in an alloy it also counts how the atoms share the space.", "Our own script averages the atoms' charges, and gives any maximum of the density on a bond between two like atoms of a non-metal or metalloid to those atoms.", "The remaining notes are on the crystal's structure and ground state.", "r²SCAN can choose the wrong magnetic order, or give one to a crystal that really has none.", "r²SCAN puts the magnetic metals Cr, Fe and Co too low in energy beside many of their compounds, so this crystal's energy above the hull may be too high."], "caution": "The crystal's structure or ground state is in some doubt; see the notes after the results.", "values": {"mean_charges_e": {"Sr": 1.57, "Zn": 1.03, "Co": 0.99, "O": -1.39, "S": -1.18}, "mean_basin_volumes_Å3": {"Sr": 17.6, "Zn": 13.1, "Co": 13.0, "O": 17.1, "S": 27.6}}, "structure": {"cell": {"a": 3.908, "c": 11.4}, "sites": [["Sr", "1a", 0, 0, 0], ["Sr", "1b", "1/3", "2/3", 0.4911], ["Zn", "1c", "2/3", "1/3", 0.7273], ["Co", "1c", "2/3", "1/3", 0.2311], ["O", "1c", "2/3", "1/3", 0.0687], ["O", "1c", "2/3", "1/3", 0.5624], ["S", "1a", 0, 0, 0.2946], ["S", "1b", "1/3", "2/3", 0.8029]], "relaxed_in": "r²SCAN", "starting_structure": "a calculated one from the Open Quantum Materials Database"}, "ground_state": {"method": "r²SCAN", "program": "our DFT code", "energy_above_hull_meV_per_atom": 5, "magnetic_order": "antiferromagnetic"}, "notes_on_the_results": {"notes": ["The remaining notes are on the crystal's structure and ground state.", "A non-collinear magnetic order, of which none was calculated, is likely to be lower.", "Without a U, the gap in r²SCAN of a compound with moments on an open d shell can be several times too narrow."]}, "run_times": {"this_property": ["Our DFT code, r²SCAN single point with Bader charges (32 atoms, 144 k-points, spin-polarised): 3.7 min on 16 vCPUs (AMD EPYC)."]}}